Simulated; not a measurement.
{"formula": "Hg7P4Br6", "space_group": "P2_1/c", "property": "electric field gradients and quadrupole couplings", "method": {"name": "r²SCAN+rVV10", "program": "dft", "known_error": "These runs use's own PAW data, which differ from the ground state's."}, "notes": ["The gradients are for atoms at rest. Vzz is the tensor's principal value of largest size. A coupling is the size of eQVzz/h, for the isotope's tabulated quadrupole moment Q (Stone, IAEA, INDC(NDS)-0833, 2021). A site's number counts its element's sites in the structure's order.", "Spin–orbit coupling is left out, which can move the gradients at and beside Hg. In our tests it moved some heavy elements' by next to nothing, and Bi's in Bi₂Se₃ by over half.", "The remaining notes are on the crystal's structure and ground state.", "The gap in r²SCAN+rVV10 is typically 20 to 30% too narrow, by our tests."], "values": {"sites": {"Hg1": {"Vzz_1e21_V_per_m2": -73.6, "asymmetry": 0.23, "Vzz_axis": "towards a neighbouring P", "isotope": "201Hg", "quadrupole_coupling_size_MHz": 689, "highest_NQR_line_MHz": 347}, "Hg2": {"Vzz_1e21_V_per_m2": -63.7, "asymmetry": 0.17, "Vzz_axis": "towards a neighbouring P", "isotope": "201Hg", "quadrupole_coupling_size_MHz": 596, "highest_NQR_line_MHz": 299}, "Hg3": {"Vzz_1e21_V_per_m2": -40.2, "asymmetry": 0.57, "Vzz_axis": "towards a neighbouring P", "isotope": "201Hg", "quadrupole_coupling_size_MHz": 376, "highest_NQR_line_MHz": 198}, "Hg4": {"Vzz_1e21_V_per_m2": -63.9, "asymmetry": 0.04, "Vzz_axis": "towards a neighbouring P", "isotope": "201Hg", "quadrupole_coupling_size_MHz": 598, "highest_NQR_line_MHz": 299}, "P1": {"Vzz_1e21_V_per_m2": 5.2, "asymmetry": 0.42}, "P2": {"Vzz_1e21_V_per_m2": 4.53, "asymmetry": 0.18}, "Br1": {"Vzz_1e21_V_per_m2": 11.9, "asymmetry": 0.63, "isotope": "79Br", "quadrupole_coupling_size_MHz": 88.8, "highest_NQR_line_MHz": 47.2}, "Br2": {"Vzz_1e21_V_per_m2": -6.78, "asymmetry": 0.25, "isotope": "79Br", "quadrupole_coupling_size_MHz": 50.6, "highest_NQR_line_MHz": 25.6}, "Br3": {"Vzz_1e21_V_per_m2": 29.8, "asymmetry": 0.08, "isotope": "79Br", "quadrupole_coupling_size_MHz": 223, "highest_NQR_line_MHz": 111}}}, "structure": {"cell": {"a": 6.066, "b": 19.859, "c": 7.593, "beta": 104.43}, "sites": [["Hg", "2a", 0, 0, 0], ["Hg", "4e", 0.0897, 0.2347, 0.1842], ["Hg", "4e", 0.226, 0.5853, 0.9883], ["Hg", "4e", 0.4939, 0.6373, 0.5812], ["P", "4e", 0.1244, 0.1775, 0.9115], ["P", "4e", 0.1452, 0.6021, 0.6633], ["Br", "4e", 0.1863, 0.11, 0.4197], ["Br", "4e", 0.3613, 0.712, 0.1999], ["Br", "4e", 0.4012, 0.5194, 0.2803]], "relaxed_in": "r²SCAN+rVV10", "starting_structure": "a calculated one from the Materials Project"}, "ground_state": {"method": "r²SCAN+rVV10", "program": "dft", "energy_above_hull_meV_per_atom": 0, "magnetic_order": "none"}, "notes_on_the_results": {"notes": ["We haven't compared a gradient at Hg1, Hg2, Hg3 and Hg4 with measurement, so the known error doesn't cover it."]}, "run_times": {"this_property": ["r²SCAN+rVV10 single point with electric field gradients (34 atoms, 40 k-points): 3.2 min on 4 vCPUs (Intel Xeon)."]}}